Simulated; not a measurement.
{"property": "migration barrier, by several methods", "host": "GaN", "host_structure": "wurtzite", "defect": "interstitial Sn", "charge": 2, "unpaired_electrons": 0, "definition": "The highest point of the lowest path that was found on which the guest can travel without end in at least one direction, counted from the defect's lowest form (a form is a relaxed local minimum), at a fixed charge and spin. As for diffusion in equilibrium, the path needn't pass through that form, though a guest that starts there has to get out of it first. The guest may take a host atom's site while that atom stays beside it (within 3.3 Å for the lowest form, unless the path has a lower one, and about 4.7 Å on the way, or 0.3 Å more in the larger cell). It leaves out the energy to form the defect, and any trapping at others. That path is r²SCAN's, for travel within the (0 0 1) plane. A rough first look in r²SCAN tried the charges +4, +2 and 0. This one was taken as the lowest of those over part of the gap. It needn't be the stable one at a given Fermi level.", "in_every_method": "The structures are r²SCAN's, in fixed supercells on the host's r²SCAN lattice, and the other methods' values are at those. A method shares the doubts of those that it builds on. There is no zero-point, thermal or spin–orbit term, and the two functionals have no added dispersion term. The values are for supercells with no spin polarisation, and a state with opposite moments on two parts of the defect can be lower. A charged cell has a uniform background, and no correction, which would nearly cancel in a barrier.", "check_against_measurements": "Only the two functionals were set against measurements of anything like this defect. The search can miss a lower form or path, which no later method would mend, and a measured barrier can include trapping or be along a harder direction.", "methods": [{"method": "r²SCAN", "program": "dft", "how": "Plane-wave PAW DFT, on the host's r²SCAN lattice, with the supercell fixed and all atoms free. Forms were relaxed from many starts and joined by climbing-image elastic bands, in r²SCAN at 420 eV, in 96 sites with one mean-value k-point. The search then went on from its low forms and hops in 300 sites with one mean-value k-point. In all it took 226 relaxations and 198 bands in r²SCAN. r²SCAN's barrier is from single points on the deciding structures, at 520 eV with 2×2×2 k-points. Those runs were made earlier, and aren't among the times below.", "known_error": "It missed 10 loosely measured barriers of interstitials, most in nitrides, by 0.43 eV on average (at worst 1.15 too low).", "barrier_eV": 1.33}, {"method": "HSE06", "program": "dft", "how": "r²SCAN's value, plus the change from r²SCAN to HSE06 in self-consistent single points, in 96 sites at 520 eV with one mean-value k-point.", "known_error": "With its own structures it did about as well as r²SCAN on those.", "barrier_eV": 1.35}, {"method": "RPA+ on r²SCAN's orbitals", "program": "dft", "how": "r²SCAN's value, plus the change from r²SCAN to exact exchange with random-phase correlation and a local short-range correction, evaluated once on r²SCAN's orbitals. That is for the whole cell of 96 sites at 500 eV, without the cores' correlation, at the one k-point (½, ½, 0).", "known_error": "It wasn't checked on this sort of defect, and was no nearer than r²SCAN to other guests' measured barriers. Another k-point moved its change by up to 0.24 eV in a test with a small gap, and by 0.03 or less in four others.", "barrier_eV": 1.23, "each_run_with_its_scf": ["69.7 minutes on 32 vCPUs, with 28 GiB", "30.1 minutes on 32 vCPUs, with 28 GiB"]}, {"method": "RPA+ on HSE06's orbitals", "program": "dft", "how": "HSE06's value, plus the change from HSE06 to exact exchange with random-phase correlation and a local short-range correction, evaluated once on HSE06's orbitals. That is for the whole cell of 96 sites at 500 eV, without the cores' correlation, at the one k-point (½, ½, 0).", "known_error": "It wasn't checked on this sort of defect, and was no nearer than r²SCAN to other guests' measured barriers. Other k-points moved its change by up to 0.05 eV in five hops in Si and Ge.", "barrier_eV": 1.24, "each_run_with_its_scf": ["38.6 minutes on 32 vCPUs, with 36 GiB", "39.9 minutes on 32 vCPUs, with 36 GiB"]}, {"method": "CCSD(T) embedded in RPA+", "program": "dft", "how": "The value in RPA+ on HSE06's orbitals, plus the change when coupled cluster with singles, doubles and perturbative triples replaces it for a region around the defect, in the same cell and at the same k-point. It keeps about 8 to 11 virtual natural orbitals for each occupied one, with an MP2 correction for more. The rest of the crystal stays in RPA+.", "known_error": "It wasn't checked on this sort of defect, and was no nearer than r²SCAN to other guests' measured barriers. A larger region or more virtual orbitals moved it by up to 0.03 eV in five simple closed-shell hops.", "why_null": "It wasn't run, since a region of whole shells, with all the nearest neighbours of the atoms that change, would have over about 48 occupied orbitals, the limit that was set for these machines' memory.", "barrier_eV": null}], "structures": {"about": "r²SCAN's places in the smaller cell, in Å, of the atoms near the change, at the minimum and then at the saddle, where like atoms are paired by nearness. The saddle needn't lie beside the minimum, so the arrows needn't show a single hop, and an atom's periodic image may be nearer to the guest than the place that is shown.", "unit_cell_ang": [[3.183, 0.0, 0.0], [-1.591, 2.757, 0.0], [0.0, 0.0, 5.183]], "supercell_ang": [[0.0, 0.0, -10.367], [9.549, -5.513, 0.0], [-9.549, -5.513, 0.0]], "atoms": ["Sn 0.00 0.00 0.00 → -0.63 0.18 0.53", "Ga 1.42 -2.76 -0.93 → 1.57 -2.87 0.00", "Ga 1.82 -1.43 1.02 → 0.77 -0.55 -1.22", "N 1.60 -2.66 2.38 → 1.50 -2.68 1.94", "N 1.52 -4.61 -0.75 → 1.55 -4.65 -0.66", "N -0.27 -1.87 -0.94 → 0.03 -2.28 -0.99", "N 1.60 1.13 -0.75 → 1.75 1.05 -0.83", "N 3.16 -1.76 -0.71 → 3.03 -1.73 -0.67", "N -0.14 0.11 2.14 → -0.14 0.17 2.49", "N -1.69 1.01 -0.66 → -1.97 1.20 -0.66", "N -0.07 0.13 -3.26 → 0.00 0.01 -3.07", "N 3.09 0.00 1.94 → 3.10 0.10 1.95", "N 1.52 -2.70 -3.12 → 1.62 -2.76 -3.34", "Ga 3.19 0.21 -0.15 → 3.22 0.11 0.02", "Ga 3.32 -1.83 2.90 → 3.11 -1.75 2.56", "Ga -0.22 -1.74 -2.85 → -0.11 -2.09 -2.92", "Ga 1.53 1.05 -2.68 → 1.70 1.15 -2.81", "Ga 1.53 -4.68 -2.73 → 1.55 -4.57 -2.61", "Ga -0.14 -1.77 2.76 → -0.06 -1.80 2.70", "Ga 3.20 -1.72 -2.72 → 3.15 -1.78 -2.65", "Ga -1.73 1.04 2.65 → -1.81 1.12 2.86", "Ga -3.27 0.07 0.00 → -3.42 0.10 -0.01", "Ga 1.52 1.04 2.64 → 1.57 1.05 2.70", "N -3.26 0.07 1.94 → -3.23 0.11 1.96", "Ga 3.12 -5.42 -0.01 → 3.10 -5.50 0.00", "Ga -1.66 2.85 0.00 → -1.76 2.97 0.02", "Ga 1.54 -4.55 2.63 → 1.52 -4.55 2.57", "Ga -0.07 -5.43 -0.01 → -0.07 -5.46 -0.02", "Ga 4.72 -2.69 0.01 → 4.67 -2.67 -0.02", "Ga -1.72 -2.73 -0.03 → -1.63 -2.72 -0.06", "Ga -1.68 1.01 -2.62 → -1.68 1.01 -2.58", "N -1.65 2.84 1.94 → -1.69 2.85 1.98", "N 3.13 0.12 -3.23 → 3.18 0.05 -3.28", "N -1.64 -2.67 1.93 → -1.63 -2.65 1.91", "Ga 1.54 2.92 -0.02 → 1.53 2.83 -0.02"]}, "run_times": ["r²SCAN single point, in the DFT code, 2 runs (97 atoms): 14 s each on 16 vCPUs (AMD EPYC).", "HSE06 single point, in the DFT code, 2 runs (97 atoms): 63 s each on 16 vCPUs (AMD EPYC).", "RPA+ single point on r²SCAN's orbitals, in the DFT code, 2 runs (97 atoms): 1,810 to 4,183 s each on 32 vCPUs (AMD EPYC).", "RPA+ single point on HSE06's orbitals, in the DFT code, 2 runs (97 atoms): 2,320 to 2,393 s each on 32 vCPUs (AMD EPYC)."]}